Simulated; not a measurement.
{"material": "VP on Ge(001)", "family": "metallic compounds on silicon and germanium", "design": {"semiconductor": "Ge", "face": "(001)", "contact": "VP"}, "name": "VP on Ge(001)", "semiconductor": "Ge", "semiconductor_face": "(001)", "contact": "VP", "contact_structure": "relaxed from COD 1539250", "contact_space_group": "P6_3/mmc", "spin": "none, so any magnetic order is left out", "terminating_element": null, "segregated_element": null, "method": "Periodic cells of alternating semiconductor and contact, each with two interfaces and its own orientation of the contact, which takes the strain. The learned potential PET-MAD chose each cell's endings and arrangement. Our DFT code then relaxed all but the semiconductor's middle in r²SCAN (PAW, 480 eV). A barrier joins r²SCAN's Fermi level to the bulk's HSE06 band edges through the electrostatic potential in that middle, with spin–orbit coupling in the valence edge. It and the interface energy are means of the cell's two interfaces. The interface energy is against the bulk semiconductor and the strained contact, whose strain energy is the learned potential's, at the chemical potentials given, which are in the middle of any range that is left free, and against the pure element for any added atoms. That with no reservoir has each cell at the potentials that favour it least, of those that the two crystals allow. A relaxation has settled once its forces are under 0.12 eV/Å and the next step promises under 0.03 eV, or once they are under 0.35 eV/Å and two steps have gained under 0.03 eV.", "check_against_measurements": {"summary": "This method failed its comparison with measurements on such contacts. Against published barriers of 12 compound contacts on Si and Ge, half of them sputtered nitrides and most with one reading, it was 0.30 eV off (root mean square). The difference between two contacts was 0.36 eV off, which is worse than the 0.26 eV of predicting none, and had the right sign in only 7 of 18 pairs that differ by 0.2 eV or more. Three of the nitrides, including the worst miss, had an amorphous layer at the interface, which the calculation lacks, but it fails without them too. SiGe and interface energies are unchecked. So these values are this method's, and aren't known to be a real contact's.", "properties": {}}, "known_limit": "In the comparison with measurements, six of the seven contacts on Ge whose electron barriers were calculated under 0.35 eV measure 0.49 to 0.60 eV. So a low calculated electron barrier on Ge, or a high one for holes, is probably not a real contact's.", "notes": ["with one cell, the barrier is that of the arrangement found, and another search could give a different one", "every interface is clean and at 0 K; the search lets the outer 3 to 4 Å of each crystal mix, which for a reactive metal can take up most or all of the contact, as that may be only 11 Å thick", "the search is short and can miss the lowest arrangement, and the barriers have no image lowering or band bending", "the k-mesh is shifted to leave out the zone's centre, so states at a band's very edge aren't sampled; a negative barrier means that the Fermi level lies in the band, and its size is rough", "VASP supplied the band edges' small steps from the k-mesh to the true extrema, and the spin–orbit shift"], "caution": "Some of these results are doubtful; see the notes after them.", "electron_barrier_eV": 0.68, "hole_barrier_eV": -0.02, "hse06_band_gap_eV": 0.65, "interface_energy_J_per_m2": 1.54, "interface_energy_with_no_reservoir_J_per_m2": 1.54, "values_are": "means over the cells", "cells_without_a_result": 0, "barrier_standard_error_eV": 0.14, "barrier_standard_error_is": "from the 0.14 eV by which such a contact's cells usually scatter", "chemical_potentials_against_the_elements_eV": {"Ge": 0.0, "V": -0.89, "P": -0.89}, "cells": [{"contact_face": "(10-10)", "contact_strains_percent": [2.5, 0.8], "area_angstrom2": 80.5, "formula": "Ge90P40V40", "electron_barrier_eV": 0.68, "hole_barrier_eV": -0.02, "interface_energy_J_per_m2": 1.54, "k_mesh": [4, 4, 1], "largest_force_eV_per_angstrom": 0.078, "relaxation_settled": true, "thickest_mixed_layer_angstrom": 0.0, "contact_atoms": 80, "contact_atoms_over_3.6_angstrom_from_the_semiconductors": 48, "structure_from_the_learned_potential": {"lattice_angstrom": [[4.013, 8.027, 0.0], [-8.027, 4.013, 0.0], [-0.025, -0.011, 39.708]], "species": ["P", "P", "P", "P", "P", "P", "P", "P", "V", "V", "V", "V", "V", "V", "V", "V", "P", "P", "P", "P", "Ge", "Ge", "Ge", "Ge", "Ge", "Ge", "Ge", "Ge", "Ge", "Ge", "Ge", "Ge", "Ge", "Ge", "Ge", "Ge", "Ge", "Ge", "Ge", "Ge", "Ge", "Ge", "Ge", "Ge", "Ge", "Ge", "Ge", "Ge", "Ge", "Ge", "Ge", "Ge", "Ge", "Ge", "Ge", "Ge", "Ge", "Ge", "Ge", "Ge", "Ge", "Ge", "Ge", "Ge", "Ge", "Ge", "Ge", "Ge", "Ge", "Ge", "Ge", "Ge", "Ge", "Ge", "Ge", "Ge", "Ge", "Ge", "Ge", "Ge", "Ge", "Ge", "Ge", "Ge", "Ge", "Ge", "Ge", "Ge", "Ge", "Ge", "Ge", "Ge", "Ge", "Ge", "Ge", "Ge", "Ge", "Ge", "Ge", "Ge", "Ge", "Ge", "Ge", "Ge", "Ge", "Ge", "Ge", "Ge", "Ge", "Ge", "P", "P", "P", "P", "V", "V", "V", "V", "V", "V", "V", "V", "P", "P", "P", "P", "P", "P", "P", "P", "V", "V", "V", "V", "V", "V", "V", "V", "P", "P", "P", "P", "P", "P", "P", "P", "V", "V", "V", "V", "V", "V", "V", "V", "P", "P", "P", "P", "P", "P", "P", "P", "V", "V", "V", "V", "V", "V", "V", "V"], "cartesian_positions_angstrom": [[-3.008, 11.115, -15.623], [-0.977, 4.954, -15.621], [2.021, 6.026, -15.614], [-3.998, 4.022, -15.595], [-3.417, 7.554, -14.587], [-0.564, 8.516, -14.586], [-6.439, 6.558, -14.576], [-1.556, 1.487, -14.575], [-2.541, 9.706, -13.918], [-1.444, 6.364, -13.913], [1.438, 7.444, -13.883], [-5.419, 8.626, -13.88], [-4.397, 5.492, -13.818], [-3.601, 2.553, -13.818], [-7.486, 4.55, -13.807], [-0.509, 3.494, -13.809], [0.548, 5.438, -12.952], [-4.53, 10.631, -12.949], [-5.536, 3.593, -12.877], [-2.462, 4.451, -12.873], [0.005, 2.011, -11.638], [-4.209, 6.666, -11.471], [0.21, 9.409, -11.474], [0.117, 6.799, -11.112], [-4.115, 9.272, -11.105], [-2.1, 6.147, -10.091], [-1.896, 9.92, -10.085], [-6.141, 6.114, -10.033], [-1.875, 1.927, -10.033], [2.012, 6.028, -9.7], [-6.003, 4.012, -8.702], [-2.009, 4.029, -8.704], [-1.999, 8.032, -8.477], [1.898, 3.957, -8.418], [2.128, 8.098, -8.418], [-4.007, 4.018, -7.227], [-7.903, 4.008, -7.082], [-0.113, 4.027, -7.082], [-4.037, 8.018, -7.086], [0.036, 8.043, -7.084], [0.003, 10.07, -5.705], [-4.014, 5.99, -5.704], [-4.004, 10.027, -5.669], [0.001, 2.01, -5.673], [-0.007, 6.034, -5.669], [2.007, 6.02, -4.257], [-2.007, 2.007, -4.257], [-2.007, 6.02, -4.257], [-2.007, 10.033, -4.257], [-6.02, 6.02, -4.257], [2.007, 8.027, -2.838], [-2.007, 4.013, -2.838], [-2.007, 8.027, -2.838], [-6.02, 4.013, -2.838], [-6.02, 8.027, -2.838], [-4.013, 8.027, -1.419], [0.0, 0.0, -1.419], [0.0, 4.013, -1.419], [0.0, 8.027, -1.419], [-4.013, 4.013, -1.419], [-4.013, 10.033, 0.0], [0.0, 2.007, 0.0], [0.0, 6.02, 0.0], [0.0, 10.033, 0.0], [-4.013, 6.02, 0.0], [-2.007, 6.02, 1.419], [-2.007, 10.033, 1.419], [-6.02, 6.02, 1.419], [2.007, 6.02, 1.419], [-2.007, 2.007, 1.419], [-2.007, 8.027, 2.838], [-6.02, 4.013, 2.838], [-6.02, 8.027, 2.838], [2.007, 8.027, 2.838], [-2.007, 4.013, 2.838], [0.0, 4.013, 4.257], [0.0, 8.027, 4.257], [-4.013, 4.013, 4.257], [-4.013, 8.027, 4.257], [0.0, 0.0, 4.257], [-0.013, 6.017, 5.686], [-0.024, 10.033, 5.682], [-3.998, 6.02, 5.682], [-4.007, 10.035, 5.686], [-0.004, 2.006, 5.679], [-2.028, 2.013, 7.087], [-6.009, 6.006, 7.087], [2.002, 6.015, 7.093], [-2.016, 9.996, 7.143], [-2.007, 6.05, 7.142], [1.88, 8.031, 8.501], [-5.908, 8.012, 8.504], [-1.986, 4.016, 8.511], [-6.056, 4.002, 8.513], [-2.011, 8.023, 8.663], [3.887, 7.958, 9.841], [0.106, 4.068, 9.841], [-4.021, 4.007, 9.907], [-4.016, 8.012, 10.13], [-0.01, 8.03, 10.134], [-0.014, 1.999, 11.125], [0.116, 5.922, 11.459], [-4.153, 10.116, 11.459], [-3.923, 5.896, 11.516], [-4.126, 2.121, 11.52], [-6.145, 5.245, 12.529], [-1.907, 2.773, 12.539], [-2.223, 10.662, 12.898], [-1.815, 5.38, 12.898], [1.994, 6.001, 13.066], [-0.483, 8.45, 14.291], [-3.559, 7.586, 14.292], [-6.561, 6.598, 14.372], [-1.488, 1.408, 14.375], [-5.504, 8.543, 15.234], [1.467, 7.494, 15.233], [-2.418, 9.486, 15.243], [-1.621, 6.549, 15.243], [-0.594, 3.413, 15.302], [-7.455, 4.593, 15.304], [-3.479, 2.334, 15.343], [-4.572, 5.674, 15.35], [0.424, 5.484, 15.998], [-4.461, 10.554, 16.0], [-2.595, 4.487, 16.013], [-5.452, 3.524, 16.015], [-2.018, 8.02, 17.02], [-0.012, 2.0, 17.038], [1.003, 8.953, 17.049], [-5.04, 7.087, 17.05], [-3.035, 6.012, 17.878], [-6.016, 5.018, 17.87], [-0.024, 6.971, 17.89], [3.022, 7.989, 17.889], [-2.035, 2.993, 17.871], [-1.003, 10.026, 17.879], [0.966, 4.036, 17.888], [-4.013, 9.067, 17.891], [-1.041, 4.998, 18.765], [-4.025, 4.006, 18.768], [1.994, 6.013, 18.766], [-2.996, 11.042, 18.765], [-3.521, 7.531, 19.676], [-6.531, 6.528, 19.673], [-0.514, 8.511, 19.676], [-1.518, 1.487, 19.674], [-4.524, 5.52, 20.561], [-7.533, 4.518, 20.56], [-1.52, 6.508, 20.57], [1.488, 7.511, 20.572], [-3.526, 2.495, 20.562], [-2.516, 9.534, 20.571], [-0.517, 3.497, 20.561], [-5.525, 8.53, 20.572], [-2.521, 4.498, 21.457], [-5.528, 3.518, 21.456], [0.489, 5.5, 21.458], [-4.525, 10.542, 21.459], [-5.001, 7.03, 22.367], [-0.011, 2.002, 22.366], [-2.017, 8.022, 22.365], [0.966, 9.014, 22.368], [-6.02, 5.057, 23.241], [2.972, 8.052, 23.244], [-3.008, 6.016, 23.255], [-0.029, 7.01, 23.262], [-1.026, 10.028, 23.255], [-4.006, 9.034, 23.262], [-2.028, 2.96, 23.242], [1.018, 3.977, 23.243]]}, "structure_relaxed_in_r2scan": {"lattice_angstrom": [[4.013, 8.027, 0.0], [-8.027, 4.013, 0.0], [-0.022, -0.01, 39.647]], "species": ["P", "P", "P", "P", "P", "P", "P", "P", "V", "V", "V", "V", "V", "V", "V", "V", "P", "P", "P", "P", "Ge", "Ge", "Ge", "Ge", "Ge", "Ge", "Ge", "Ge", "Ge", "Ge", "Ge", "Ge", "Ge", "Ge", "Ge", "Ge", "Ge", "Ge", "Ge", "Ge", "Ge", "Ge", "Ge", "Ge", "Ge", "Ge", "Ge", "Ge", "Ge", "Ge", "Ge", "Ge", "Ge", "Ge", "Ge", "Ge", "Ge", "Ge", "Ge", "Ge", "Ge", "Ge", "Ge", "Ge", "Ge", "Ge", "Ge", "Ge", "Ge", "Ge", "Ge", "Ge", "Ge", "Ge", "Ge", "Ge", "Ge", "Ge", "Ge", "Ge", "Ge", "Ge", "Ge", "Ge", "Ge", "Ge", "Ge", "Ge", "Ge", "Ge", "Ge", "Ge", "Ge", "Ge", "Ge", "Ge", "Ge", "Ge", "Ge", "Ge", "Ge", "Ge", "Ge", "Ge", "Ge", "Ge", "Ge", "Ge", "Ge", "Ge", "P", "P", "P", "P", "V", "V", "V", "V", "V", "V", "V", "V", "P", "P", "P", "P", "P", "P", "P", "P", "V", "V", "V", "V", "V", "V", "V", "V", "P", "P", "P", "P", "P", "P", "P", "P", "V", "V", "V", "V", "V", "V", "V", "V", "P", "P", "P", "P", "P", "P", "P", "P", "V", "V", "V", "V", "V", "V", "V", "V"], "cartesian_positions_angstrom": [[-3.007, 11.102, -15.603], [-0.984, 4.958, -15.604], [2.018, 6.023, -15.561], [-4.002, 4.017, -15.593], [-3.433, 7.543, -14.595], [-0.557, 8.517, -14.595], [-6.457, 6.545, -14.58], [-1.547, 1.489, -14.58], [-2.54, 9.674, -13.92], [-1.45, 6.386, -13.919], [1.409, 7.462, -13.839], [-5.398, 8.598, -13.837], [-4.4, 5.51, -13.782], [-3.603, 2.524, -13.78], [-7.466, 4.555, -13.732], [-0.539, 3.478, -13.733], [0.521, 5.472, -12.946], [-4.512, 10.588, -12.945], [-5.528, 3.582, -12.905], [-2.476, 4.453, -12.904], [0.006, 2.009, -11.604], [-4.18, 6.703, -11.444], [0.178, 9.356, -11.444], [0.118, 6.759, -11.055], [-4.12, 9.3, -11.053], [-2.113, 6.169, -10.043], [-1.889, 9.888, -10.042], [-6.12, 6.125, -10.022], [-1.894, 1.906, -10.022], [2.011, 6.022, -9.655], [-6.001, 4.013, -8.699], [-2.018, 4.016, -8.7], [-2.002, 8.028, -8.436], [1.897, 3.953, -8.392], [2.123, 8.09, -8.392], [-4.01, 4.015, -7.215], [-7.902, 4.009, -7.076], [-0.118, 4.02, -7.077], [-4.041, 8.019, -7.067], [0.034, 8.036, -7.066], [0.001, 10.068, -5.699], [-4.013, 5.987, -5.699], [-4.006, 10.031, -5.664], [0.0, 2.008, -5.67], [-0.006, 6.024, -5.663], [2.007, 6.02, -4.257], [-2.007, 2.007, -4.257], [-2.007, 6.02, -4.257], [-2.007, 10.033, -4.257], [-6.02, 6.02, -4.257], [2.007, 8.027, -2.838], [-2.007, 4.013, -2.838], [-2.007, 8.027, -2.838], [-6.02, 4.013, -2.838], [-6.02, 8.027, -2.838], [-4.013, 8.027, -1.419], [0.0, 0.0, -1.419], [0.0, 4.013, -1.419], [0.0, 8.027, -1.419], [-4.013, 4.013, -1.419], [-4.013, 10.033, 0.0], [0.0, 2.007, 0.0], [0.0, 6.02, 0.0], [0.0, 10.033, 0.0], [-4.013, 6.02, 0.0], [-2.007, 6.02, 1.419], [-2.007, 10.033, 1.419], [-6.02, 6.02, 1.419], [2.007, 6.02, 1.419], [-2.007, 2.007, 1.419], [-2.007, 8.027, 2.838], [-6.02, 4.013, 2.838], [-6.02, 8.027, 2.838], [2.007, 8.027, 2.838], [-2.007, 4.013, 2.838], [0.0, 4.013, 4.257], [0.0, 8.027, 4.257], [-4.013, 4.013, 4.257], [-4.013, 8.027, 4.257], [0.0, 0.0, 4.257], [-0.008, 6.015, 5.682], [-0.019, 10.032, 5.679], [-3.997, 6.021, 5.68], [-4.008, 10.038, 5.682], [-0.002, 2.006, 5.677], [-2.023, 2.007, 7.081], [-6.008, 6.016, 7.081], [2.005, 6.018, 7.09], [-2.013, 9.998, 7.133], [-2.005, 6.051, 7.133], [1.884, 8.03, 8.5], [-5.904, 8.018, 8.5], [-1.98, 4.014, 8.494], [-6.054, 4.008, 8.494], [-2.008, 8.024, 8.649], [3.896, 7.963, 9.821], [0.109, 4.069, 9.821], [-4.018, 4.011, 9.866], [-4.005, 8.02, 10.128], [-0.013, 8.026, 10.129], [-0.005, 2.003, 11.088], [0.101, 5.912, 11.451], [-4.126, 10.132, 11.452], [-3.906, 5.869, 11.475], [-4.131, 2.152, 11.473], [-6.138, 5.278, 12.487], [-1.9, 2.738, 12.486], [-2.185, 10.707, 12.876], [-1.839, 5.336, 12.876], [2.0, 6.013, 13.038], [-0.491, 8.456, 14.341], [-3.542, 7.583, 14.341], [-6.538, 6.563, 14.382], [-1.508, 1.451, 14.381], [-5.48, 8.558, 15.17], [1.447, 7.482, 15.169], [-2.415, 9.513, 15.217], [-1.618, 6.526, 15.219], [-0.619, 3.438, 15.277], [-7.428, 4.575, 15.278], [-3.479, 2.363, 15.36], [-4.568, 5.65, 15.36], [0.439, 5.492, 16.018], [-4.472, 10.548, 16.018], [-2.585, 4.493, 16.034], [-5.463, 3.52, 16.034], [-2.017, 8.02, 17.031], [-0.01, 2.0, 17.001], [1.001, 8.961, 17.042], [-5.035, 7.079, 17.043], [-3.021, 6.017, 17.87], [-6.019, 5.025, 17.858], [-0.023, 6.978, 17.87], [3.02, 7.993, 17.854], [-2.029, 2.988, 17.858], [-1.013, 10.022, 17.87], [0.972, 4.034, 17.855], [-4.012, 9.061, 17.87], [-1.04, 4.996, 18.752], [-4.024, 4.007, 18.757], [1.996, 6.013, 18.749], [-2.995, 11.044, 18.752], [-3.519, 7.532, 19.669], [-6.528, 6.525, 19.66], [-0.515, 8.507, 19.669], [-1.519, 1.488, 19.66], [-4.524, 5.52, 20.534], [-7.529, 4.52, 20.535], [-1.518, 6.506, 20.555], [1.488, 7.506, 20.554], [-3.524, 2.493, 20.534], [-2.517, 9.533, 20.555], [-0.519, 3.493, 20.535], [-5.522, 8.533, 20.555], [-2.522, 4.494, 21.419], [-5.526, 3.519, 21.42], [0.487, 5.501, 21.428], [-4.522, 10.538, 21.429], [-5.002, 7.03, 22.337], [-0.011, 2.0, 22.34], [-2.017, 8.02, 22.332], [0.967, 9.009, 22.337], [-6.018, 5.048, 23.218], [2.979, 8.047, 23.234], [-3.02, 6.009, 23.218], [-0.022, 7.002, 23.23], [-1.014, 10.03, 23.218], [-4.012, 9.038, 23.23], [-2.029, 2.965, 23.218], [1.013, 3.98, 23.233]]}}], "notes_on_the_results": {"notes": ["at hole barriers under 0.02 eV the Fermi level is inside r²SCAN's own valence band, whose holes may hold the barrier up"]}, "run_times": ["structure search with the learned potential PET-MAD, 4 runs (170 to 231 atoms): 431 to 1,136 s each on 16 vCPUs (AMD EPYC, Intel Xeon).", "r²SCAN relaxation in our DFT code (170 atoms): 287 s on 16 vCPUs (AMD EPYC).", "r²SCAN single point in our DFT code (170 atoms): 634 s on 60 vCPUs (Intel Xeon)."]}